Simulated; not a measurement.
{"formula": "Sc4GeS3", "space_group": "I4/mmm", "property": "surface energy and work function", "of": {"face": "(1 0 0)", "termination": "Sc4GeS3, with Sc4GeS3 at 2.64 Å beneath it as cut"}, "method": {"name": "r²SCAN on a slab", "program": "dft", "known_error": "In our r²SCAN tests, work functions were 0.2 eV too low on average and up to 0.7 (37 faces of 16 crystals), and five elements' mean surface energies within 21% of measurement; compounds' are untested."}, "notes": ["The surface stress is rough: in our test on one face of a metal, it went from 0.8 to 1.9 N/m with the mesh and the thickness.", "The cut breaks 10.7 Sc–S (2.64 Å) and 3.6 Sc–Ge (2.64 Å) bonds per nm², for the two new faces together.", "The slab is bare and stoichiometric. A learned potential (PET-OMat) chose its cut and starting positions, from which r²SCAN relaxed it. A reconstruction may have been missed, and no other thickness was tried."], "structure": {"cell": {"a": 5.289, "c": 10.602}, "sites": [["Sc", "4c", 0, 0.5, 0], ["Sc", "4e", 0, 0, 0.2484], ["Ge", "2a", 0, 0, 0], ["S", "2b", 0, 0, 0.5], ["S", "4d", 0, 0.5, 0.25]], "relaxed_in": "r²SCAN", "starting_structure": "a calculated one from the Alexandria database", "slab": {"atoms": 32, "thickness_A": 10.6, "surface_cell": {"a": 5.29, "b": 10.6, "gamma": 90.0}}}, "values": {"surface_energy_J_per_m2": 0.68, "work_function_eV": 3.22, "tensile_surface_stress_averaged_over_directions_N_per_m": 1.7, "outer_atoms_move_out_from_slab_middle_A": {"Sc": -0.17, "Ge": 0.29, "S": 0.05}}, "ground_state": {"method": "r²SCAN", "program": "dft", "energy_above_hull_meV_per_atom": 0, "magnetic_order": "none"}, "run_times": {"this_property": ["The learned potential PET-OMat, first guess at the structure, which DFT may not use (8 atoms): 9 s on 4 vCPUs (AMD EPYC).", "The learned potential PET-OMat, screening and relaxations of candidate slabs, 3 runs (at most 112 atoms): from 19 s (1 face) to 2.2 min (12 faces) on 16 vCPUs (AMD EPYC), summing to 3.5 min.", "r²SCAN relaxation in a fixed cell, 4 runs (cell with vacuum): from 15 s (24 atoms, 49 k-points, 4 steps) to 64 s (48 atoms, 28 k-points, 5 steps) on 16 vCPUs (AMD EPYC), summing to 2.3 min.", "r²SCAN single point, 6 runs: from 24 s (24 atoms, 121 k-points, cell with vacuum) to 51 s (48 atoms, 55 k-points, cell with vacuum) on 16 vCPUs (AMD EPYC), summing to 3.6 min.", "r²SCAN single point, 2 runs (8 atoms): 52 s (1,573 k-points) and 54 s (1,694 k-points) on 4 vCPUs (AMD EPYC).", "Together these used 2.7 vCPU-hours.", "These runs were for 4 cuts of its faces together."]}}